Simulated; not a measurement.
{"formula": "BaCu2", "space_group": "I4_1/amd", "property": "plasma frequency and Fermi velocity", "method": {"name": "r²SCAN", "program": "The DFT code and BoltzTraP2 26.3.1", "known_error": "In our tests on 28 metals, its plasma frequencies missed the measured ones by 13% in the median and were mostly too high, most of all in the magnets Fe and FeSn, at 1.7 and 2.6 times the measured."}, "notes": ["BoltzTraP2 interpolated the bands from 330 irreducible k-points. The sums over the Fermi surface are at 300 K, without spin–orbit coupling. The plasma frequency is Drude's, unscreened. All electrons are taken to have one mean free path λ, which isn't calculated. Correlations that make electrons heavier are left out."], "values": {"plasma_frequency_eV": 3.34, "rms_fermi_velocity_1e5_m_per_s": 4.7, "resistivity_times_mean_free_path_1e-16_ohm_m2": 22.7, "lowest_plasma_frequency_eV": 3.18, "highest_plasma_frequency_eV": 3.63, "resistivity_times_mean_free_path_along_best_axis_1e-16_ohm_m2": 18.1, "resistivity_times_mean_free_path_along_worst_axis_1e-16_ohm_m2": 26.0}, "structure": {"origin_choice": 2, "cell": {"a": 4.427, "c": 14.946}, "sites": [["Ba", "4a", 0, 0.75, 0.125], ["Cu", "8e", 0, 0.25, 0.2918]], "relaxed_in": "r²SCAN", "starting_structure": "a calculated one from the Alexandria database"}, "ground_state": {"method": "r²SCAN", "program": "dft", "energy_above_hull_meV_per_atom": 44, "magnetic_order": "none"}, "notes_on_the_results": {"notes": ["The plasma frequency is 3.18 eV in the ab plane and 3.63 along c, with a root mean square of 3.34. On their own k-mesh, these sums have 0.47 states per eV and atom at the Fermi level.", "The resistivity times λ is 26.0 × 10⁻¹⁶ Ω m² in the ab plane and 18.1 along c, with a harmonic mean of 22.7."]}, "run_times": {"this_property": ["r²SCAN single point with band energies, 2 runs (6 atoms, 400 k-points): 27 s (bands at 60 k-points) and 42 s (bands at 161 k-points) on 4 vCPUs (Intel Xeon).", "r²SCAN single point with band energies, 3 runs (6 atoms, 400 k-points): from 6 s (bands at 320 k-points) to 12 s (bands at 330 k-points) on 16 vCPUs, summing to 24 s.", "BoltzTraP2, band interpolation and Boltzmann transport, 3 runs (6 atoms, 4 bands): from 6 s (60 irreducible k-points) to 6 s (330 irreducible k-points) on 4 vCPUs (AMD EPYC), summing to 18 s.", "Together these used 12 vCPU-minutes."]}}